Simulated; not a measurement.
{"formula": "Ba2ScWO6", "space_group": "C2/m", "property": "effective masses", "method": {"name": "r²SCAN+U without spin–orbit coupling or phonons, as the bare bands' conductivity masses, averaged over each edge's carriers at 300 K", "program": "The DFT code and BoltzTraP2 26.3.1", "known_error": "We have no test on magnets, whose masses depend strongly on the functional and the U."}, "notes": ["A carrier's mass is the harmonic mean over directions.", "The distance to the next band is the least at one k-point, among the states within 0.1 eV of the edge.", "Spin–orbit coupling on its heavy atoms can change the masses markedly.", "The moments are held in their order, which a real crystal may have lost at 300 K. Another order, even of nearly the same energy, can halve or double a heavy mass.", "Values are capped at 50 mₑ. A heavier mass is only rough, and the interpolation's noise can make it far too light.", "These masses can depend strongly on the U, and with the same U two codes differed by a quarter in one of our tests. Real carriers in such a crystal may hop as small polarons, which are left out.", "The remaining notes are on the crystal's structure and ground state.", "The gap in r²SCAN+U may be too narrow, but a U on Mo or W can also open a gap in a crystal that is really a metal.", "The magnetic orders were compared without spin–orbit coupling, which is strong on W, and can change which is lowest.", "r²SCAN+U can choose the wrong magnetic order, or give one to a crystal that really has none.", "A U can give moments to a compound with one d electron that really has none, as it does the metal SrVO₃, and VO₂, whose ions really pair.", "With a U, an order of the d orbitals can distort a crystal far more than it really does."], "caution": "The crystal's structure or ground state is in some doubt; see the notes after the results.", "structure": {"cell": {"a": 10.175, "b": 5.934, "c": 10.236, "beta": 110.06}, "sites": [["Ba", "4i", 0.1291, 0, 0.392], ["Ba", "4i", 0.2841, 0, 0.8444], ["Sc", "4i", 0.4051, 0, 0.2174], ["W", "2a", 0, 0, 0], ["W", "2d", 0, 0.5, 0.5], ["O", "4i", 0.1873, 0, 0.1293], ["O", "4i", 0.389, 0, 0.6271], ["O", "8j", 0.0549, 0.2417, 0.8898], ["O", "8j", 0.1197, 0.2682, 0.6202]], "relaxed_in": "r²SCAN+U (U = 3 eV on W)", "starting_structure": "a calculated one from the Alexandria database"}, "values": {"electron_mass_mₑ": 2.1, "electron_masses_by_direction_mₑ": {"at 5° from a": 1.3, "at 5° from the normal to the ab plane": 2.6, "along b": 3.6}, "electron_density_of_states_mass_mₑ": 2.5, "effective_density_of_conduction_states_at_300_K_per_cm3": 1e+20, "distance_to_the_next_conduction_band_of_its_spin_eV": 0.04, "hole_mass_mₑ": 2.3, "hole_masses_by_direction_mₑ": {"along b": 0.81, "at 13° from c": 31, "at 13° from the normal to the bc plane": "over 50"}, "hole_density_of_states_mass_mₑ": 5.2, "effective_density_of_valence_states_at_300_K_per_cm3": 3e+20, "distance_to_the_next_valence_band_of_its_spin_eV": 0.02}, "ground_state": {"method": "r²SCAN+U", "program": "dft", "energy_above_hull_meV_per_atom": 83, "magnetic_order": "antiferromagnetic"}, "notes_on_the_results": {"notes": ["Holes: 0.81 mₑ along b, 31.3 at 13° from c and 94 at 13° from the normal to the bc plane, with a harmonic mean of 2.35. Their density-of-states mass, with all bands and valleys, is 5.25 mₑ. At the edge's own wavevector, the next band of its spin lies 0.09 eV lower. Among the states within 0.1 eV of the edge, that vertical distance falls to about 0.02 eV.", "The magnetic cell is twice as large as the crystal's primitive cell. That folds the bands, so the next band can be the same one, brought from another wavevector.", "The remaining notes are on the crystal's structure and ground state.", "The crystal's relaxation began in space group R-3m with 20 atoms in the primitive cell, and didn't keep that symmetry.", "Another structure of this formula, one from Alexandria in space group R-3m, lies 69 meV per atom below the crystal.", "The lowest calculated mixture of competing phases rests on the fitted energy of W, with which that metal's compounds are usually off by 0.1 eV for each of its atoms, and seldom by over 0.3. Alloys and other metal-rich compounds of W are left out in r²SCAN+U, and one of them might lower the mixture."]}, "run_times": {"this_property": ["r²SCAN+U single point with band energies, 5 runs (40 atoms, 100 k-points, spin-polarised): from 60 s (bands at 33 k-points) to 3.6 min (bands at 320 k-points) on 16 vCPUs (AMD EPYC), summing to 15 min.", "BoltzTraP2, band interpolation and Boltzmann transport (40 atoms, 12 bands, 497 irreducible k-points): 5 s on 4 vCPUs (AMD EPYC).", "Together these used 3.9 vCPU-hours."]}}